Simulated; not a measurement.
{"formula": "Mg2B2O5", "space_group": "P2_1/c", "property": "electric field gradients and quadrupole couplings", "method": {"name": "r²SCAN", "program": "dft", "known_error": "In our tests on 74 crystals, 83 quadrupole couplings of various elements lay typically 10% from the measured ones, and within 25% four times in five, though small ones can be far off."}, "notes": ["The gradients are for atoms at rest. Vzz is the tensor's principal value of largest size. A coupling is the size of eQVzz/h, for the isotope's tabulated quadrupole moment Q (Stone, IAEA, INDC(NDS)-0833, 2021). A site's number counts its element's sites in the structure's order.", "The remaining notes are on the crystal's structure and ground state.", "The gap in r²SCAN is typically 20 to 30% too narrow, by our tests."], "caution": "Some of these results are doubtful; see the notes after them.", "values": {"sites": {"Mg1": {"Vzz_1e21_V_per_m2": 0.66, "asymmetry": 0.21, "isotope": "25Mg", "quadrupole_coupling_size_MHz": 3.19, "highest_NQR_line_MHz": 0.948}, "Mg2": {"Vzz_1e21_V_per_m2": 0.92, "asymmetry": 0.78, "isotope": "25Mg", "quadrupole_coupling_size_MHz": 4.41, "highest_NQR_line_MHz": 1.21}, "B1": {"Vzz_1e21_V_per_m2": 2.7, "asymmetry": 0.5, "Vzz_axis": "at 90° to its shortest bond (to O)", "isotope": "11B", "quadrupole_coupling_size_MHz": 2.65, "highest_NQR_line_MHz": 1.38}, "B2": {"Vzz_1e21_V_per_m2": 2.79, "asymmetry": 0.48, "Vzz_axis": "at 89° to its shortest bond (to O)", "isotope": "11B", "quadrupole_coupling_size_MHz": 2.74, "highest_NQR_line_MHz": 1.42}, "O1": {"Vzz_1e21_V_per_m2": -5.89, "asymmetry": 0.88, "isotope": "17O", "quadrupole_coupling_size_MHz": 3.64, "highest_NQR_line_MHz": 0.982}, "O2": {"Vzz_1e21_V_per_m2": -6.19, "asymmetry": 0.84, "isotope": "17O", "quadrupole_coupling_size_MHz": 3.83, "highest_NQR_line_MHz": 1.04}, "O3": {"Vzz_1e21_V_per_m2": -6.0, "asymmetry": 0.8, "isotope": "17O", "quadrupole_coupling_size_MHz": 3.71, "highest_NQR_line_MHz": 1.01}, "O4": {"Vzz_1e21_V_per_m2": 8.72, "asymmetry": 0.63, "isotope": "17O", "quadrupole_coupling_size_MHz": 5.4, "highest_NQR_line_MHz": 1.52}, "O5": {"Vzz_1e21_V_per_m2": -8.03, "asymmetry": 0.48, "isotope": "17O", "quadrupole_coupling_size_MHz": 4.97, "highest_NQR_line_MHz": 1.43}}}, "structure": {"cell": {"a": 9.19, "b": 3.112, "c": 12.324, "beta": 104.39}, "sites": [["Mg", "4e", 0.1026, 0.2138, 0.1863], ["Mg", "4e", 0.3546, 0.707, 0.1049], ["B", "4e", 0.1693, 0.1531, 0.4396], ["B", "4e", 0.3569, 0.7254, 0.8407], ["O", "4e", 0.0538, 0.213, 0.3478], ["O", "4e", 0.1801, 0.2218, 0.0465], ["O", "4e", 0.2584, 0.7242, 0.2384], ["O", "4e", 0.3004, 0.5744, 0.9307], ["O", "4e", 0.4952, 0.198, 0.1374]], "relaxed_in": "r²SCAN", "starting_structure": "a measured one from the Crystallography Open Database"}, "ground_state": {"method": "r²SCAN", "program": "dft", "energy_above_hull_meV_per_atom": 0, "magnetic_order": "none"}, "notes_on_the_results": {"notes": ["By Löwdin's projections, B1's p orbital along the axis of Vzz holds 0.53 electrons, and the two across it 0.64 each on average; B2's p orbital along the axis of Vzz holds 0.52 electrons, and the two across it 0.64 each on average. These counts move charge from anions to cations, so they compare only between sites with like neighbours, and to about 0.03 electron. In our tests an imbalance of under 0.2 electron followed the gradient poorly.", "Where the asymmetry is near 1, Vzz's sign and axis say little."]}, "run_times": {"this_property": ["r²SCAN single point with electric field gradients (36 atoms, 120 k-points): 9 s on 16 vCPUs (AMD EPYC).", "r²SCAN single point (36 atoms, 120 k-points): 15 s on 16 vCPUs (AMD EPYC).", "Together these used 6.4 vCPU-minutes."]}}